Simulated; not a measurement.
{"formula": "LaTiO3Br", "space_group": "C2/m", "property": "Bader charges", "method": {"name": "r²SCAN, with Bader's analysis of the density", "program": "our DFT code", "known_error": "In our tests on over 100 crystals, our DFT code's and VASP's mean charges of an element differed by 0.01 e in the median, and by about 0.3 e at most, in perchlorates, where our DFT code's match a calculation with all the electrons."}, "notes": ["Sites are numbered by element in the order of the structure's list, and are given only where an element's atoms differ by 0.05 e or more.", "A Bader charge is not an oxidation state: in a salt it's usually smaller, and in an alloy it also counts how the atoms share the space.", "Our own script averages the atoms' charges, and gives any maximum of the density on a bond between two like atoms of a non-metal or metalloid to those atoms.", "The remaining notes are on the crystal's structure and ground state.", "In a wide-gap oxide of Ti, V, Nb, Ta, Mo or W, the gap in r²SCAN is typically 0 to 15% below the measured edge of absorption, by our tests."], "values": {"mean_charges_e": {"La": 2.14, "Ti": 2.34, "O": -1.25, "Br": -0.74}, "charges_of_unlike_sites_e": {"O1": -1.27, "O2": -1.25, "O3": -1.22}, "mean_basin_volumes_Å3": {"La": 19.6, "Ti": 7.1, "O": 14.5, "Br": 35.2}}, "structure": {"cell": {"a": 9.858, "b": 4.027, "c": 11.024, "beta": 105.62}, "sites": [["La", "4i", 0.223, 0, 0.2239], ["Ti", "4i", 0.3762, 0, 0.5568], ["O", "4i", 0.1699, 0, 0.4464], ["O", "4i", 0.3455, 0, 0.7167], ["O", "4i", 0.4277, 0, 0.3899], ["Br", "4i", 0.1093, 0, 0.9002]], "relaxed_in": "r²SCAN", "starting_structure": "a calculated one, made by putting other elements into a structure from the Materials Project or the Crystallography Open Database and relaxing it with the learned potential PET-OMat"}, "ground_state": {"method": "r²SCAN", "program": "our DFT code", "energy_above_hull_meV_per_atom": 23, "magnetic_order": "none"}, "run_times": {"this_property": ["Our DFT code, r²SCAN single point with Bader charges (12 atoms, 200 k-points): 26 s on 4 vCPUs (Intel Xeon)."]}}